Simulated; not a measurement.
{"formula": "MnZr4(PO4)6", "space_group": "R-3", "property": "infrared spectrum", "method": {"name": "r²SCAN+U (U = 1.7 eV on Mn), from the harmonic vibrations at Γ and the Born charges, with those charges from Berry phases, and with the electronic permittivity in HSE06", "program": "dft", "known_error": "In our tests of r²SCAN on 200 measured infrared and Raman lines of 41 crystals, half of the frequencies were within 1.6% and nine in ten within 7%, soft ones worst, but no intensity was compared with a measurement; none of those tests was on a magnet."}, "notes": ["In our tests HSE06's electronic permittivity was 5% below the measured one in MnO, and 7 to 25% below PBEsol+U's in four oxides.", "By symmetry, the optical modes are 17Ag + 17Eg, seen in Raman spectra alone; and 17Au + 17Eu, seen in infrared spectra alone.", "Only a few kinds of bond are examined in naming a mode's motion, so it may also stretch others.", "The lines are at their harmonic, transverse frequencies. Stability away from Γ wasn't calculated. Intensities are areas, averaged over directions and for a mole of the formula as it's written. A relative one has the largest as 100, and is null where symmetry forbids the line. Brackets give the direction of the field that is absorbed. Only the main shares of the kinetic energy are given.", "The remaining notes are on the crystal's structure and ground state.", "In our tests on oxides of divalent Mn or Ni, the gap in r²SCAN with a U was mostly too narrow, by up to 1.8 eV.", "r²SCAN+U can choose the wrong magnetic order, or give one to a crystal that really has none."], "caution": "The crystal's structure or ground state is in some doubt; see the notes after the results.", "structure": {"cell": {"a": 8.902, "c": 21.799}, "sites": [["Mn", "3a", 0, 0, 0], ["Zr", "6c", 0, 0, 0.1472], ["Zr", "6c", 0, 0, 0.3667], ["P", "18f", 0.0135, 0.2956, 0.7456], ["O", "18f", 0.0166, 0.1983, 0.6891], ["O", "18f", 0.02, 0.2057, 0.416], ["O", "18f", 0.0181, 0.1999, 0.8039], ["O", "18f", 0.0301, 0.8434, 0.923]], "relaxed_in": "r²SCAN+U (U = 1.7 eV on Mn)", "starting_structure": "a calculated one from the Open Quantum Materials Database"}, "values": {"infrared_active_lines": 34, "strongest_line_cm-1": 944, "its_intensity_km_per_mol": 9006, "total_intensity_km_per_mol": 41180, "highest_polar_longitudinal_frequency_cm-1": 1276, "lines": [{"frequency_cm-1": 81, "symmetry": "Eg", "relative_intensity": null, "raman_active": true, "kinetic_energy": "O 81%, Zr 16%", "motion": "turns PO₄ groups"}, {"frequency_cm-1": 87, "symmetry": "Eu (⊥ c)", "relative_intensity": 0, "raman_active": false, "kinetic_energy": "O 61%, Mn 28%"}, {"frequency_cm-1": 88, "symmetry": "Ag", "relative_intensity": null, "raman_active": true, "kinetic_energy": "O 100%", "motion": "turns PO₄ groups"}, {"frequency_cm-1": 100, "symmetry": "Eu (⊥ c)", "relative_intensity": 0, "raman_active": false, "kinetic_energy": "Mn 58%, O 29%"}, {"frequency_cm-1": 112, "symmetry": "Eg", "relative_intensity": null, "raman_active": true, "kinetic_energy": "O 51%, Zr 29%, P 19%", "motion": "shifts PO₄ groups"}, {"frequency_cm-1": 116, "symmetry": "Ag", "relative_intensity": null, "raman_active": true, "kinetic_energy": "Zr 45%, O 37%, P 18%"}, {"frequency_cm-1": 120, "symmetry": "Au (∥ c)", "relative_intensity": 0, "raman_active": false, "kinetic_energy": "O 73%", "motion": "turns PO₄ groups"}, {"frequency_cm-1": 134, "symmetry": "Au (∥ c)", "relative_intensity": 0, "raman_active": false, "kinetic_energy": "O 85%", "motion": "turns PO₄ groups"}, {"frequency_cm-1": 143, "symmetry": "Eg", "relative_intensity": null, "raman_active": true, "kinetic_energy": "O 56%, Zr 30%"}, {"frequency_cm-1": 155, "symmetry": "Eu (⊥ c)", "relative_intensity": 2, "raman_active": false, "kinetic_energy": "Zr 49%, O 35%"}, {"frequency_cm-1": 159, "symmetry": "Ag", "relative_intensity": null, "raman_active": true, "kinetic_energy": "Zr 44%, O 37%, P 19%"}, {"frequency_cm-1": 166, "symmetry": "Au (∥ c)", "relative_intensity": 0, "raman_active": false, "kinetic_energy": "O 61%, P 23%", "motion": "shifts PO₄ groups"}, {"frequency_cm-1": 174, "symmetry": "Ag", "relative_intensity": null, "raman_active": true, "kinetic_energy": "O 84%", "motion": "turns PO₄ groups"}, {"frequency_cm-1": 180, "symmetry": "Eg", "relative_intensity": null, "raman_active": true, "kinetic_energy": "O 67%, Zr 18%, P 16%"}, {"frequency_cm-1": 190, "symmetry": "Eu (⊥ c)", "relative_intensity": 1, "raman_active": false, "kinetic_energy": "O 90%", "motion": "turns PO₄ groups"}, {"frequency_cm-1": 193, "symmetry": "Au (∥ c)", "relative_intensity": 6, "raman_active": false, "kinetic_energy": "O 48%, Mn 45%"}, {"frequency_cm-1": 219, "symmetry": "Eg", "relative_intensity": null, "raman_active": true, "kinetic_energy": "O 83%", "motion": "turns PO₄ groups"}, {"frequency_cm-1": 227, "symmetry": "Au (∥ c)", "relative_intensity": 0, "raman_active": false, "kinetic_energy": "O 74%, Zr 16%", "motion": "turns PO₄ groups"}, {"frequency_cm-1": 229, "symmetry": "Ag", "relative_intensity": null, "raman_active": true, "kinetic_energy": "Zr 56%, O 42%"}, {"frequency_cm-1": 232, "symmetry": "Eu (⊥ c)", "relative_intensity": 1, "raman_active": false, "kinetic_energy": "O 70%, Zr 22%"}, {"frequency_cm-1": 247, "symmetry": "Ag", "relative_intensity": null, "raman_active": true, "kinetic_energy": "O 84%", "motion": "turns PO₄ groups"}, {"frequency_cm-1": 251, "symmetry": "Eu (⊥ c)", "relative_intensity": 3, "raman_active": false, "kinetic_energy": "O 85%"}, {"frequency_cm-1": 253, "symmetry": "Eg", "relative_intensity": null, "raman_active": true, "kinetic_energy": "O 78%"}, {"frequency_cm-1": 261, "symmetry": "Au (∥ c)", "relative_intensity": 0, "raman_active": false, "kinetic_energy": "O 59%, Zr 16%"}, {"frequency_cm-1": 281, "symmetry": "Eu (⊥ c)", "relative_intensity": 33, "raman_active": false, "kinetic_energy": "O 57%, Zr 37%"}, {"frequency_cm-1": 291, "symmetry": "Ag", "relative_intensity": null, "raman_active": true, "kinetic_energy": "O 65%, Zr 26%"}, {"frequency_cm-1": 298, "symmetry": "Eg", "relative_intensity": null, "raman_active": true, "kinetic_energy": "O 50%, Zr 42%"}, {"frequency_cm-1": 306, "symmetry": "Au (∥ c)", "relative_intensity": 14, "raman_active": false, "kinetic_energy": "O 48%, Zr 43%"}, {"frequency_cm-1": 319, "symmetry": "Eu (⊥ c)", "relative_intensity": 34, "raman_active": false, "kinetic_energy": "O 73%, Zr 20%"}, {"frequency_cm-1": 322, "symmetry": "Au (∥ c)", "relative_intensity": 15, "raman_active": false, "kinetic_energy": "O 56%, Zr 37%"}, {"frequency_cm-1": 328, "symmetry": "Eg", "relative_intensity": null, "raman_active": true, "kinetic_energy": "O 70%, Zr 22%"}, {"frequency_cm-1": 359, "symmetry": "Ag", "relative_intensity": null, "raman_active": true, "kinetic_energy": "O 83%, P 17%"}, {"frequency_cm-1": 375, "symmetry": "Eu (⊥ c)", "relative_intensity": 7, "raman_active": false, "kinetic_energy": "O 98%", "motion": "bends PO₄ groups"}, {"frequency_cm-1": 414, "symmetry": "Eg", "relative_intensity": null, "raman_active": true, "kinetic_energy": "O 93%", "motion": "bends PO₄ groups"}, {"frequency_cm-1": 418, "symmetry": "Eu (⊥ c)", "relative_intensity": 0, "raman_active": false, "kinetic_energy": "O 97%", "motion": "bends PO₄ groups"}, {"frequency_cm-1": 422, "symmetry": "Au (∥ c)", "relative_intensity": 0, "raman_active": false, "kinetic_energy": "O 95%", "motion": "bends PO₄ groups"}, {"frequency_cm-1": 426, "symmetry": "Ag", "relative_intensity": null, "raman_active": true, "kinetic_energy": "O 95%", "motion": "bends PO₄ groups"}, {"frequency_cm-1": 434, "symmetry": "Eg", "relative_intensity": null, "raman_active": true, "kinetic_energy": "O 99%", "motion": "bends PO₄ groups"}, {"frequency_cm-1": 435, "symmetry": "Ag", "relative_intensity": null, "raman_active": true, "kinetic_energy": "O 95%", "motion": "bends PO₄ groups"}, {"frequency_cm-1": 441, "symmetry": "Au (∥ c)", "relative_intensity": 0, "raman_active": false, "kinetic_energy": "O 91%", "motion": "bends PO₄ groups"}, {"frequency_cm-1": 544, "symmetry": "Eu (⊥ c)", "relative_intensity": 2, "raman_active": false, "kinetic_energy": "O 61%, P 37%", "motion": "bends PO₄ groups"}, {"frequency_cm-1": 545, "symmetry": "Eg", "relative_intensity": null, "raman_active": true, "kinetic_energy": "O 61%, P 38%", "motion": "bends PO₄ groups"}, {"frequency_cm-1": 556, "symmetry": "Au (∥ c)", "relative_intensity": 0, "raman_active": false, "kinetic_energy": "O 60%, P 36%", "motion": "bends PO₄ groups"}, {"frequency_cm-1": 562, "symmetry": "Ag", "relative_intensity": null, "raman_active": true, "kinetic_energy": "O 62%, P 38%", "motion": "bends PO₄ groups"}, {"frequency_cm-1": 574, "symmetry": "Au (∥ c)", "relative_intensity": 0, "raman_active": false, "kinetic_energy": "O 57%, P 41%", "motion": "bends PO₄ groups"}, {"frequency_cm-1": 575, "symmetry": "Eu (⊥ c)", "relative_intensity": 0, "raman_active": false, "kinetic_energy": "O 57%, P 38%", "motion": "bends PO₄ groups"}, {"frequency_cm-1": 585, "symmetry": "Ag", "relative_intensity": null, "raman_active": true, "kinetic_energy": "O 60%, P 32%", "motion": "bends PO₄ groups"}, {"frequency_cm-1": 588, "symmetry": "Eg", "relative_intensity": null, "raman_active": true, "kinetic_energy": "O 63%, P 30%", "motion": "bends PO₄ groups"}, {"frequency_cm-1": 628, "symmetry": "Au (∥ c)", "relative_intensity": 11, "raman_active": false, "kinetic_energy": "O 59%, P 40%", "motion": "bends PO₄ groups"}, {"frequency_cm-1": 636, "symmetry": "Eg", "relative_intensity": null, "raman_active": true, "kinetic_energy": "O 66%, P 31%", "motion": "bends PO₄ groups"}, {"frequency_cm-1": 648, "symmetry": "Eu (⊥ c)", "relative_intensity": 0, "raman_active": false, "kinetic_energy": "O 67%, P 28%", "motion": "bends PO₄ groups"}, {"frequency_cm-1": 665, "symmetry": "Ag", "relative_intensity": null, "raman_active": true, "kinetic_energy": "O 71%, P 24%", "motion": "bends PO₄ groups"}, {"frequency_cm-1": 944, "symmetry": "Eu (⊥ c)", "relative_intensity": 100, "raman_active": false, "kinetic_energy": "O 63%, P 37%", "motion": "stretches P–O antisymmetrically"}, {"frequency_cm-1": 946, "symmetry": "Eg", "relative_intensity": null, "raman_active": true, "kinetic_energy": "O 64%, P 36%", "motion": "stretches P–O antisymmetrically"}, {"frequency_cm-1": 996, "symmetry": "Au (∥ c)", "relative_intensity": 34, "raman_active": false, "kinetic_energy": "O 71%, P 28%", "motion": "stretches P–O antisymmetrically"}, {"frequency_cm-1": 999, "symmetry": "Eu (⊥ c)", "relative_intensity": 34, "raman_active": false, "kinetic_energy": "O 68%, P 32%", "motion": "stretches P–O antisymmetrically"}, {"frequency_cm-1": 1001, "symmetry": "Eg", "relative_intensity": null, "raman_active": true, "kinetic_energy": "O 66%, P 34%", "motion": "stretches P–O antisymmetrically"}, {"frequency_cm-1": 1008, "symmetry": "Ag", "relative_intensity": null, "raman_active": true, "kinetic_energy": "O 64%, P 35%", "motion": "stretches P–O antisymmetrically"}, {"frequency_cm-1": 1059, "symmetry": "Eu (⊥ c)", "relative_intensity": 64, "raman_active": false, "kinetic_energy": "O 81%, P 19%", "motion": "stretches P–O"}, {"frequency_cm-1": 1060, "symmetry": "Eg", "relative_intensity": null, "raman_active": true, "kinetic_energy": "O 82%, P 18%", "motion": "stretches P–O"}, {"frequency_cm-1": 1062, "symmetry": "Au (∥ c)", "relative_intensity": 26, "raman_active": false, "kinetic_energy": "O 87%", "motion": "stretches P–O"}, {"frequency_cm-1": 1073, "symmetry": "Ag", "relative_intensity": null, "raman_active": true, "kinetic_energy": "O 96%", "motion": "stretches P–O"}, {"frequency_cm-1": 1081, "symmetry": "Ag", "relative_intensity": null, "raman_active": true, "kinetic_energy": "O 58%, P 41%", "motion": "stretches P–O antisymmetrically"}, {"frequency_cm-1": 1089, "symmetry": "Eg", "relative_intensity": null, "raman_active": true, "kinetic_energy": "O 70%, P 29%", "motion": "stretches P–O antisymmetrically"}, {"frequency_cm-1": 1089, "symmetry": "Eu (⊥ c)", "relative_intensity": 36, "raman_active": false, "kinetic_energy": "O 70%, P 29%", "motion": "stretches P–O antisymmetrically"}, {"frequency_cm-1": 1148, "symmetry": "Au (∥ c)", "relative_intensity": 20, "raman_active": false, "kinetic_energy": "O 71%, P 29%", "motion": "stretches P–O antisymmetrically"}, {"frequency_cm-1": 1213, "symmetry": "Ag", "relative_intensity": null, "raman_active": true, "kinetic_energy": "O 68%, P 32%", "motion": "stretches P–O antisymmetrically"}, {"frequency_cm-1": 1251, "symmetry": "Au (∥ c)", "relative_intensity": 6, "raman_active": false, "kinetic_energy": "O 66%, P 34%", "motion": "stretches P–O antisymmetrically"}]}, "ground_state": {"method": "r²SCAN+U", "program": "dft", "energy_above_hull_meV_per_atom": 2, "magnetic_order": "ferromagnetic", "kind_of_order_is_decided_in_this_method": false}, "notes_on_the_results": {"notes": ["The Born charges, as means over directions and each element's atoms, are 2.54 for Mn, 5.46 for Zr, 4.27 for P and −2.08 for O. A line's dipole needn't follow from the mean Born charges, since their principal values run from −4.14 to −0.98 for O.", "The remaining notes are on the crystal's structure and ground state.", "The magnetic order is undecided, since the lowest states are too close to rank with confidence. The spins lie 8.9 Å or more apart and hardly couple, so they would be paramagnetic at all but the lowest temperatures.", "The gap depends on the order: in r²SCAN+U and on the same k-points, another state, with opposed spins and no net moment, has a gap that is 0.06 eV wider."]}, "run_times": {"this_property": ["r²SCAN+U finite-difference Γ-point phonons with their ground state (35 atoms, 3×3×3 k-mesh, spin-polarised): 9.8 min on 16 vCPUs (AMD EPYC).", "r²SCAN+U single point with Berry-phase polarisation, 36 runs (35 atoms, 3×3×3 k-mesh, spin-polarised): 8 to 37 s each on 16 vCPUs, summing to 16 min.", "HSE06 single point (35 atoms, 9 k-points, spin-polarised): 34 s on 16 vCPUs (AMD EPYC).", "HSE06 DFPT permittivity and Born charges with their ground state (35 atoms, 9 k-points, further k-points of its own for the field's response, spin-polarised): 5.1 min on 32 vCPUs (AMD EPYC).", "Together these used 9.7 vCPU-hours."]}}